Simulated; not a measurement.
{"material": "amorphous Ge₂₉Si₂₁Te₄₂Se₈", "nominal_atomic_percent": {"Ge": 29.0, "Se": 8.0, "Si": 21.0, "Te": 42.0}, "how_its_cells_were_made": "A learned potential (a NEP) cooled 6 melts of about 100 atoms (starting temperature 1200 K) at 0.7 K/ps, under 0.3 GPa, and another, PET-MAD, annealed them. VASP, in r²SCAN+rVV10 without spin, then relaxed each glass's atoms and volume at 0 K. The melts were cooled under a load, which was chosen to bring six trial glasses near their measured densities. So fast a quench leaves more disorder than a real glass has, and the composition may really crystallise or unmix.", "cell": "Number 6 of 6. One cell's values scatter about the glass's.", "atoms_in_the_cell": {"Ge": 29, "Se": 8, "Si": 21, "Te": 42}, "structure": {"method": "A learned potential's quench, last relaxed in r²SCAN+rVV10 by our DFT code.", "cubic_cell_side_angstrom": 14.588, "positions_angstrom": {"Ge": [[6.55, 8.7, 3.59], [3.23, 1.15, 13.98], [8.14, 5.42, 13.52], [3.86, 11.31, 3.39], [1.01, 12.96, 8.77], [7.2, 10.92, 2.44], [4.55, 0.35, 8.52], [3.27, 12.94, 11.84], [5.98, 10.88, 10.94], [7.94, 8.14, 7.04], [1.68, 2.46, 12.56], [14.01, 7.63, 11.41], [3.27, 6.84, 1.46], [9.07, 0.13, 12.36], [11.17, 2.33, 5.79], [9.04, 3.07, 4.84], [6.99, 12.04, 0.11], [6.8, 6.6, 5.21], [0.28, 5.43, 14.33], [0.12, 3.65, 6.7], [3.07, 5.56, 5.08], [8.24, 7.61, 9.6], [7.09, 7.07, 1.79], [14.29, 0.49, 9.58], [13.76, 11.7, 7.47], [9.02, 5.48, 2.19], [4.96, 0.13, 12.43], [11.38, 14.48, 5.6], [3.75, 4.55, 8.64]], "Se": [[1.51, 11.53, 2.15], [1.54, 13.99, 14.35], [13.29, 9.4, 8.07], [11.06, 5.37, 8.36], [13.1, 0.53, 11.77], [13.51, 14.22, 2.34], [0.58, 0.1, 5.89], [13.06, 3.81, 14.09]], "Si": [[9.39, 9.23, 14.34], [5.31, 5.54, 1.46], [11.39, 3.09, 8.02], [8.07, 11.48, 6.3], [1.16, 13.89, 2.02], [13.51, 13.97, 4.64], [13.6, 2.61, 8.57], [1.83, 6.17, 8.76], [11.56, 5.03, 10.61], [0.81, 10.5, 4.17], [11.69, 7.1, 11.76], [8.96, 11.37, 13.45], [13.63, 3.95, 10.47], [7.76, 12.5, 4.2], [0.11, 9.35, 9.88], [6.4, 0.31, 6.82], [9.8, 3.61, 11.11], [0.12, 7.8, 13.68], [11.21, 7.75, 14.04], [13.91, 2.58, 12.33], [0.56, 5.68, 10.62]], "Te": [[6.99, 0.08, 14.2], [0.31, 8.24, 3.6], [2.53, 8.42, 14.04], [7.04, 2.76, 6.55], [10.33, 8.88, 10.63], [8.36, 11.91, 11.04], [11.63, 13.23, 7.9], [1.47, 4.98, 1.98], [4.86, 11.14, 13.36], [7.71, 5.16, 10.75], [5.87, 8.3, 10.58], [4.71, 6.54, 7.03], [10.64, 13.12, 13.98], [2.25, 5.03, 12.48], [8.72, 2.81, 2.28], [5.69, 13.9, 4.57], [7.12, 8.05, 13.94], [9.93, 9.81, 6.48], [13.14, 11.42, 4.88], [4.37, 1.48, 1.63], [6.13, 10.09, 7.06], [2.35, 0.95, 3.49], [9.65, 9.86, 2.19], [13.19, 3.39, 4.53], [9.79, 13.86, 3.56], [3.8, 8.43, 3.55], [11.41, 6.27, 1.51], [6.07, 1.43, 10.46], [9.44, 5.68, 4.86], [5.25, 4.4, 3.71], [0.16, 11.58, 10.99], [5.79, 4.18, 14.0], [9.83, 1.72, 9.47], [13.05, 9.4, 0.08], [0.15, 6.24, 6.9], [2.19, 1.4, 10.25], [2.75, 3.12, 6.53], [9.75, 2.68, 13.41], [8.28, 13.54, 7.78], [2.61, 11.26, 5.75], [4.27, 12.24, 9.39], [2.45, 8.61, 9.25]]}}, "density": {"method": "The volume that VASP's r²SCAN+rVV10 gave after the learned potential's quench.", "known_error": "It was about 4% under the measured density in 32 chalcogenide glasses and films.", "g_per_cm3": 4.65}, "thermal_conductivity": {"method": "Calculated by the harmonic theory of Allen and Feldman, in r²SCAN+rVV10 without spin, by our plane-wave PAW DFT code. That relaxed the cell's atoms again at its volume, to 0.003 eV/Å, and found its force constants by perturbation theory, at 300 eV and Γ. They were interpolated to 4×4×4 wavevectors, with the long-ranged forces of the Born charges. A mode's diffusivity sums its couplings to the others by the heat flux, and we gave that sum's delta function a Gaussian's standard deviation of 0.41 meV, which is four spacings of the lower half of the modes. The modes have Bose–Einstein statistics, and the structure is frozen at every temperature. Anharmonicity, the long free paths of sound waves, any electrons' heat and a film's interfaces are left out.", "known_error": "It usually reads low, and it failed its check on changes. For about 35 chalcogenide glasses and films at room temperature, it gave a median of about 0.75 of the measured value, and 0.6 to 1.15 for eight in ten. Most bulk selenides read about 0.7, as did Ge₂Sb₂Te₅, the best-measured film, while one laboratory's films and two Te-rich glasses mostly read high. It followed the changes among bulk Ge–Ga–Se glasses, but among like tellurides it did worse than assuming none. Other temperatures are unchecked, and many such glasses soften or crystallise below 600 K.", "at_300_k_w_per_m_k": 0.141, "along_x_y_and_z_at_300_k_w_per_m_k": [0.139, 0.146, 0.139], "by_temperature_w_per_m_k": {"100 K": 0.129, "150 K": 0.136, "200 K": 0.139, "250 K": 0.14, "300 K": 0.141, "400 K": 0.142, "500 K": 0.142, "600 K": 0.142}}, "dielectric_response": {"method": "Perturbation theory in r²SCAN+rVV10 by our DFT code, on one shifted k-point, with the ions' part from the harmonic modes at Γ. One soft mode can dominate that part in a cell.", "known_error": "These weren't checked against measurements, and defect levels in a quenched cell's gap can inflate them. In 99 chalcogenide cells the electronic constant was a median 6% above that of a method in VASP, and the static one 9%. In this cell, the program warned that the k-points may be too few for this response.", "electronic_dielectric_constant": 12.7, "static_dielectric_constant": 18.5, "mean_born_charges_e": {"Ge": 1.47, "Se": -1.74, "Si": 1.23, "Te": -1.3}}, "run_times": ["r²SCAN+rVV10 relaxation, perturbation theory with a field and Allen–Feldman sums in our DFT code (100 atoms): 873 s on 16 vCPUs (AMD EPYC)."]}